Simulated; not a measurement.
{"formula": "HfTi2ZnN", "space_group": "P4/mmm", "property": "relaxed structure and formation energy", "method": {"name": "r²SCAN", "program": "dft", "known_error": "On compounds other than oxides and halides in our tests, it missed measured formation enthalpies by 0.06 eV per atom and volumes by 1.6% on average. Its competing phases and elements may have used any of our builds. Put on one zero, their energies agreed within 0.13 meV per atom in nine of ten, but about one magnetic run in fifty ended in another state."}, "notes": ["A learned potential took the relaxation's first steps, and DFT finished it. No distortion of lower symmetry was looked for, except any that an order of spins or orbitals brings, so the crystal may be unstable against one.", "The values with spin–orbit coupling rest on a further run, with no atom moved and the spins started along c. All the others leave it out.", "The hull is built from a list of measured and predicted phases of these elements, in the same method. Most of those were relaxed by a learned potential and then loosely by DFT, which in a few left the potential's cell as it was.", "In our tests the cohesive energies of 22 transition metals missed by 0.4 eV per atom on average, and a compound carries its elements' errors in proportion.", "The states at the Fermi level are averaged over about 0.1 eV.", "Our list of phases has no other structure of this formula, so none was compared."], "caution": "Some of these results are doubtful; see the notes after them.", "values": {"formation_energy_eV_per_atom": -0.93, "energy_above_hull_meV_per_atom": 67, "cohesive_energy_eV_per_atom": 5.33, "band_gap_eV": 0.0, "states_at_fermi_level_per_eV_per_atom": 0.52, "unenhanced_sommerfeld_coefficient_mJ_per_K2_per_mol_of_atoms": 1.24, "density_g_per_cm3": 7.99, "volume_Å3_per_atom": 14.69, "magnetic_order": "ferromagnetic", "kind_of_order_is_decided_in_this_method": false, "net_moment_μB_per_formula_unit": 0.9, "formation_energy_with_spin_orbit_eV_per_atom": -0.929, "band_gap_with_spin_orbit_eV": 0.0, "states_at_fermi_level_with_spin_orbit_per_eV_per_atom": 0.53, "dimensions_of_bonding": 3, "is_polar": false, "nearest_neighbours_Å": {"Ti–N": 2.04, "Hf–N": 2.2, "Hf–Zn": 2.89}, "neighbours": {"Hf": "2 N at 2.20 Å (180° apart), 4 Zn at 2.89 Å and 8 Ti at 3.00 Å", "Ti": "2 N at 2.04 Å (180° apart), 4 Ti at 2.89 Å, 4 Hf at 3.00 Å and 4 Zn at 3.00 Å", "Zn": "4 Hf at 2.89 Å and 8 Ti at 3.00 Å [cuboctahedron]", "N": "4 Ti at 2.04 Å and 2 Hf at 2.20 Å [NTi₄Hf₂ octahedron]"}, "lowest_mixture_of_other_formulas": [{"formula": "Ti3ZnN", "space_group": "Cmcm", "share_of_atoms": 0.667, "formation_energy_eV_per_atom": -1.005, "structure_is_from": "the Materials Project"}, {"formula": "Hf3ZnN", "space_group": "Cmcm", "share_of_atoms": 0.333, "formation_energy_eV_per_atom": -0.98, "structure_is_from": "the Materials Project"}], "energy_above_that_mixture_meV_per_atom": 67}, "structure": {"cell": {"a": 4.086, "c": 4.4}, "sites": [["Hf", "1a", 0, 0, 0], ["Ti", "2e", 0, 0.5, 0.5], ["Zn", "1c", 0.5, 0.5, 0], ["N", "1b", 0, 0, 0.5]], "relaxed_in": "r²SCAN", "before_relaxation": {"source": "a calculated one from the Alexandria database", "space_group": "P4/mmm", "cell": {"a": 4.124, "c": 4.383}, "sites": [["Hf", "1a", 0, 0, 0], ["Ti", "2e", 0, 0.5, 0.5], ["Zn", "1c", 0.5, 0.5, 0], ["N", "1b", 0, 0, 0.5]]}}, "notes_on_the_results": {"notes": ["The formation energy is relative to hcp Hf, ω-Ti (lower in r²SCAN than its usual form), hcp Zn and N₂ molecules.", "The magnetic order is undecided, since the lowest states are too close to rank with confidence. DFT often gives a metal weak moments that the real one lacks, so this one's may not be real."]}, "run_times": {"relaxation_and_ground_state": ["The learned potential PET-MAD, first guess at the structure, which DFT may not use (5 atoms): 16 s on 4 vCPUs (AMD EPYC).", "r²SCAN single point, 11 runs: from 6 s (5 atoms, 432 k-points, light settings) to 49 s (10 atoms, 576 k-points, spin-polarised) on 4 vCPUs (AMD EPYC), summing to 3.5 min.", "r²SCAN relaxation, 2 runs (5 atoms, 490 k-points): 13 s (5 steps) and 17 s (spin-polarised, 4 steps) on 4 vCPUs (AMD EPYC).", "r²SCAN relaxation, 2 runs (10 atoms, spin-polarised, 4 steps): 13 s (294 k-points) and 20 s (576 k-points) on 16 vCPUs (AMD EPYC).", "r²SCAN single point with band energies (5 atoms, 1,152 k-points, bands at 283 k-points, spin-polarised): 9 s on 16 vCPUs (AMD EPYC).", "r²SCAN single point with density of states (5 atoms, 250 k-points, 2,000-point k-mesh for the density of states, spin-polarised): 21 s on 4 vCPUs (AMD EPYC).", "r²SCAN+SOC single point with density of states (5 atoms, 250 k-points, 2,000-point k-mesh for the density of states): 15 s on 16 vCPUs (AMD EPYC).", "Together these used 34 vCPU-minutes."]}}